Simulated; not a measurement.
{"formula": "HfTiO4", "space_group": "P2/c", "property": "point defect", "of": {"defect": "interstitial H"}, "method": {"name": "DD-RSH-CAM supercell at one k-point, with the atoms held where r²SCAN left them after a search in PBEsol, and corrected for its size", "program": "Our DFT code for the hybrid's energies, with VASP 6.6.1 for the search and the defect's orbitals, our DFT code for the band gap and the permittivities, and pydefect 0.10.1 for the correction", "known_error": "Hydrogen's levels were 0.13 eV from measured ones on average in eight semiconductors, though in wide gaps it came out deep where a shallow state is also seen. Those checks against measurement, and any on this hybrid's levels in the notes, took its energies from VASP, and weren't repeated with our DFT code's, which are used here."}, "notes": ["Charges from +1 to −1 were calculated, in a supercell of 96 atoms whose images lie 10.3 Å apart. There, at one mean-value k-point, away from Γ, VASP relaxed twelve defect structures with PBEsol, and then, with r²SCAN, the best at each charge that the defect held. A relaxation stops, often at its first step in the second functional, once it is predicted to gain under 4 meV more in the first or 8 meV in the second, and that gain is counted. One that runs out of steps may have up to 50 meV left. The size correction (after Kumagai and Oba) uses a static permittivity of 19 to 44 by axis.", "Only its likeliest places were calculated, so a lower one may have been missed. Only the nearest neighbours are listed, so longer bonds may be left out.", "The remaining notes are on the crystal's structure and ground state.", "In a wide-gap oxide of Ti, V, Nb, Ta, Mo or W, the gap in r²SCAN is typically 0 to 15% below the measured edge of absorption, by our tests."], "caution": "Some of these results are doubtful; see the notes after them.", "values": {"host_band_gap_eV": 5.79, "stable_charges": [1, 0, -1], "transition_levels": [{"charges": "+1/0", "above_valence_band_eV": 4.37, "below_conduction_band_eV": 1.42}, {"charges": "0/-1", "above_valence_band_eV": 5.14, "below_conduction_band_eV": 0.65}]}, "structure": {"cell": {"a": 4.884, "b": 5.163, "c": 5.021, "beta": 97}, "sites": [["Hf", "2e", 0, 0.2369, 0.25], ["Ti", "2f", 0.5, 0.6971, 0.25], ["O", "4g", 0.2377, 0.0764, 0.5902], ["O", "4g", 0.2544, 0.4355, 0.9944]], "relaxed_in": "r²SCAN", "starting_structure": "a calculated one from the Alexandria database"}, "ground_state": {"method": "r²SCAN", "program": "our DFT code", "energy_above_hull_meV_per_atom": 17, "magnetic_order": "none"}, "notes_on_the_results": {"notes": ["VASP then ran DD-RSH-CAM on four of the defect's structures and on the perfect cell, with the atoms held. Those are the states that were stable in r²SCAN or might become so, and the hybrid hasn't tested any other charge. The valence-band top is the perfect cell's highest level, moved by r²SCAN's step from its k-point to the true top, and the gap of 5.8 eV is DD-RSH-CAM's by our DFT code. These values leave out spin–orbit coupling, which hardly changes the ground state's gap. DD-RSH-CAM's share of exact exchange falls from 100% at short range to 18% at long range, which is the inverse of the crystal's electronic permittivity, and is half way between at 0.3 Å. Where a band edge is made of d levels whose shell isn't full, DD-RSH-CAM's gap can be far too wide: by 1 to 3 eV in the monoxides from MnO to NiO (Liu et al., 2020, J. Phys.: Condens. Matter 32, 015502). In our tests it is 0.7 eV too wide in TiO₂, whose shell is empty, and in LiCoO₂, whose cobalt has no moment, it is 6.5 eV where HSE06 gives 4.2. Our DFT code then ran each of VASP's DD-RSH-CAM supercells again, with its own PAW files, starting from VASP's spins, and sought no other spin. The hybrid's energies and forces, the potentials for its size corrections and the perfect cell's levels are all our DFT code's. VASP's runs give only the shapes and heights of the defect's orbitals, which decide whether a state counts, and the atoms' shares of the spin.", "As the Fermi level rises through the gap, the defect's charge goes from +1 to 0, then −1. (+1/0) lies 4.37 eV above the valence-band top and 1.42 eV below the conduction-band bottom. (0/−1) lies 5.14 eV above the valence-band top and 0.65 eV below the conduction-band bottom.", "Counting from the valence-band top, the study from r²SCAN's energies, in HSE06's gap of 4.8 eV, has (+1/−1) at 3.96 eV. That puts (+1/−1) 0.87 eV below HSE06's conduction-band bottom.", "At a charge of +1, it has 1 O at 1.00 Å. At a charge of 0, with one unpaired electron and 96% of the atoms' spin on one Ti, it has 1 O at 0.99 Å. At a charge of −1, it has 1 Ti at 1.86 Å, 1 Hf at 1.95 Å and 4 O at 2.11 to 2.24 Å.", "At a charge of 0, DD-RSH-CAM leaves a force of 0.8 eV/Å, net of any in the perfect cell, on an atom, so that state might gain up to some tenths of an eV by relaxing."]}, "run_times": {"this_property": ["Our DFT code, r²SCAN DFPT permittivity and Born charges with their ground state (12 atoms, 90 k-points, further k-points of its own for the field's response): 8 s on 16 vCPUs (AMD EPYC).", "Our DFT code, RPA@r²SCAN dielectric matrix at one q-point with its ground state (12 atoms, 4 k-points, 1,128 empty bands, 150 eV screening cutoff): 16 s on 16 vCPUs (AMD EPYC).", "Our DFT code, DD-RSH-CAM single point (12 atoms, 40 k-points): 31 s on 16 vCPUs (AMD EPYC).", "Our DFT code, DD-RSH-CAM's screened stand-in single point with band energies (12 atoms, 40 k-points, bands at 5 k-points): 73 s on 16 vCPUs (AMD EPYC).", "Our DFT code, r²SCAN single point (12 atoms, 90 k-points): 10 s on 4 vCPUs (AMD EPYC).", "Our DFT code, HSE06 single point with band energies (12 atoms, 40 k-points, bands at 5 k-points): 46 s on 16 vCPUs (AMD EPYC).", "Our DFT code, r²SCAN single point with band energies (12 atoms, 160 k-points, bands at 4 k-points): 12 s on 4 vCPUs (AMD EPYC).", "Our DFT code, r²SCAN DFPT Γ-point phonons, permittivity and Born charges with their ground state (12 atoms, 90 k-points, further k-points of its own for the field's response): 23 s on 16 vCPUs (AMD EPYC).", "pydefect, finite-size charge corrections, 20 runs: 2 to 4 s each on 4 vCPUs, summing to 48 s.", "Our DFT code, DD-RSH-CAM single point of a supercell, 5 runs (1 k-point): from 6.0 min (97 atoms) to 18 min (97 atoms, spin-polarised) on 4 vCPUs (Intel Xeon), summing to 53 min.", "Its runs, timed or not, include those on the perfect crystal, and the semilocal search for the defect's structures."]}}